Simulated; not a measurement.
{"formula": "ZrRh3", "space_group": "Pm-3m", "property": "sound and Debye temperature", "units": {"Debye temperature": "K", "longitudinal speed of sound": "km/s", "transverse speed of sound": "km/s"}, "notes": ["The starting structure is a measured one from the Crystallography Open Database, with 4 atoms in the primitive cell.", "A method without structure_from relaxed the crystal itself. Its time sums all of its runs on this crystal, with any search of magnetic orders. A method with structure_from starts from that ground state, whose runs its time leaves out, and so does one with relaxed_again_from, which then relaxes the crystal by its own method. Runs on elements and free atoms, which many crystals share, are mostly left out too. Machines differ, so like runs' times can differ severalfold. K-points are counted before symmetry."], "notes_on_several_methods": [{"methods": ["B3LYP, from the polycrystal's moduli", "PBE0, from the polycrystal's moduli", "r²SCAN0, from the polycrystal's moduli", "r²SCANh, from the polycrystal's moduli"], "note": "With unscreened exchange a metal's shear constants may be further off."}, {"methods": ["B3LYP, from the polycrystal's moduli", "HSEsol, from the polycrystal's moduli", "PBE0, from the polycrystal's moduli", "r²SCAN0, from the polycrystal's moduli", "r²SCANh, from the polycrystal's moduli"], "note": "Those differ slightly, which adds to the error of any difference between the runs, and can by itself fail a check."}], "caution": "Some of these results are doubtful; see the notes after them.", "calculated": {"the local density approximation": [{"method": "LDA, from the elastic constants", "program": "our DFT code", "structure_from": "LDA", "calculation": "Christoffel's equation for sound", "values": {"longitudinal speed of sound": 6.15, "transverse speed of sound": 3.4, "Debye temperature": 459}, "vCPU_hours": 0.076, "longest_run": "Our DFT code, LDA relaxation in a fixed cell for the elastic constants (4 atoms, 19×19×19 k-mesh, 1 step): 10 s on 16 vCPUs (Intel Xeon)"}], "GGAs": [{"method": "AM05, from the elastic constants", "program": "VASP 6.6.1", "structure_from": "AM05", "calculation": "Christoffel's equation for sound", "values": {"longitudinal speed of sound": 6.04, "transverse speed of sound": 3.37, "Debye temperature": 452}}, {"method": "BLYP, from the elastic constants", "program": "our DFT code", "structure_from": "BLYP", "calculation": "Christoffel's equation for sound", "values": {"longitudinal speed of sound": 5.5, "transverse speed of sound": 3.01, "Debye temperature": 393}, "vCPU_hours": 0.058, "longest_run": "Our DFT code, BLYP relaxation in a fixed cell for the elastic constants (4 atoms, 18×18×18 k-mesh, 1 step): 7 s on 16 vCPUs (AMD EPYC)"}, {"method": "PBE, from the elastic constants", "program": "our DFT code", "structure_from": "PBE", "calculation": "Christoffel's equation for sound", "values": {"longitudinal speed of sound": 5.81, "transverse speed of sound": 3.24, "Debye temperature": 428}, "vCPU_hours": 0.062, "longest_run": "Our DFT code, PBE relaxation in a fixed cell for the elastic constants (4 atoms, 19×19×19 k-mesh, 1 step): 8 s on 16 vCPUs (AMD EPYC)"}, {"method": "PBEsol, from the elastic constants", "program": "our DFT code", "structure_from": "PBEsol", "calculation": "Christoffel's equation for sound", "values": {"longitudinal speed of sound": 6.04, "transverse speed of sound": 3.36, "Debye temperature": 450}, "vCPU_hours": 0.053, "longest_run": "Our DFT code, PBEsol relaxation in a fixed cell for the elastic constants (4 atoms, 19×19×19 k-mesh, 1 step): 6 s on 16 vCPUs (AMD EPYC)"}, {"method": "revPBE, from the elastic constants", "program": "our DFT code", "structure_from": "revPBE", "calculation": "Christoffel's equation for sound", "values": {"longitudinal speed of sound": 5.72, "transverse speed of sound": 3.2, "Debye temperature": 421}, "vCPU_hours": 0.076, "longest_run": "Our DFT code, revPBE relaxation in a fixed cell for the elastic constants (4 atoms, 19×19×19 k-mesh, 1 step): 10 s on 16 vCPUs (Intel Xeon)"}, {"method": "RPBE, from the elastic constants", "program": "our DFT code", "structure_from": "RPBE", "calculation": "Christoffel's equation for sound", "values": {"longitudinal speed of sound": 5.68, "transverse speed of sound": 3.18, "Debye temperature": 418}, "vCPU_hours": 0.067, "longest_run": "Our DFT code, RPBE relaxation in a fixed cell for the elastic constants (4 atoms, 19×19×19 k-mesh, 1 step): 9 s on 16 vCPUs (AMD EPYC)"}], "GGAs with dispersion forces": [{"method": "BEEF-vdW, from the elastic constants", "program": "VASP 6.6.1", "structure_from": "BEEF-vdW", "calculation": "Christoffel's equation for sound", "values": {"longitudinal speed of sound": 5.69, "transverse speed of sound": 3.18, "Debye temperature": 418}}, {"method": "optB86b-vdW, from the elastic constants", "program": "VASP 6.6.1", "structure_from": "optB86b-vdW", "calculation": "Christoffel's equation for sound", "values": {"longitudinal speed of sound": 5.94, "transverse speed of sound": 3.3, "Debye temperature": 440}}, {"method": "optB88-vdW, from the elastic constants", "program": "VASP 6.6.1", "structure_from": "optB88-vdW", "calculation": "Christoffel's equation for sound", "values": {"longitudinal speed of sound": 5.83, "transverse speed of sound": 3.22, "Debye temperature": 427}}, {"method": "PBE+D3, from the elastic constants", "program": "our DFT code", "structure_from": "PBE+D3", "calculation": "Christoffel's equation for sound", "values": {"longitudinal speed of sound": 6.0, "transverse speed of sound": 3.36, "Debye temperature": 448}, "vCPU_hours": 0.067, "longest_run": "Our DFT code, PBE+D3 relaxation in a fixed cell for the elastic constants (4 atoms, 19×19×19 k-mesh, 1 step): 8 s on 16 vCPUs (AMD EPYC)"}, {"method": "rev-vdW-DF2, from the elastic constants", "program": "VASP 6.6.1", "structure_from": "rev-vdW-DF2", "calculation": "Christoffel's equation for sound", "values": {"longitudinal speed of sound": 5.92, "transverse speed of sound": 3.29, "Debye temperature": 438}}, {"method": "revPBE+D3, from the elastic constants", "program": "our DFT code", "structure_from": "revPBE+D3", "calculation": "Christoffel's equation for sound", "values": {"longitudinal speed of sound": 6.07, "transverse speed of sound": 3.43, "Debye temperature": 459}, "vCPU_hours": 0.062, "longest_run": "Our DFT code, revPBE+D3 relaxation in a fixed cell for the elastic constants (4 atoms, 19×19×19 k-mesh, 1 step): 7 s on 16 vCPUs (AMD EPYC)"}, {"method": "rVV10, from the elastic constants", "program": "VASP 6.6.1", "structure_from": "rVV10", "calculation": "Christoffel's equation for sound", "values": {"longitudinal speed of sound": 5.77, "transverse speed of sound": 3.21, "Debye temperature": 420}}, {"method": "vdW-DF-cx, from the elastic constants", "program": "VASP 6.6.1", "structure_from": "vdW-DF-cx", "calculation": "Christoffel's equation for sound", "values": {"longitudinal speed of sound": 6.02, "transverse speed of sound": 3.35, "Debye temperature": 448}}, {"method": "vdW-DF2, from the elastic constants", "program": "VASP 6.6.1", "structure_from": "vdW-DF2", "calculation": "Christoffel's equation for sound", "values": {"longitudinal speed of sound": 5.39, "transverse speed of sound": 2.97, "Debye temperature": 383}}, {"method": "vdW-DF3-opt2, from the elastic constants", "program": "VASP 6.6.1", "structure_from": "vdW-DF3-opt2", "calculation": "Christoffel's equation for sound", "values": {"longitudinal speed of sound": 5.94, "transverse speed of sound": 3.3, "Debye temperature": 440}}], "meta-GGAs": [{"method": "LAK, from the elastic constants", "program": "VASP 6.6.1", "structure_from": "LAK", "calculation": "Christoffel's equation for sound", "values": {"longitudinal speed of sound": 5.65, "transverse speed of sound": 3.15, "Debye temperature": 412}}, {"method": "MS2, from the elastic constants", "program": "VASP 6.6.1", "structure_from": "MS2", "calculation": "Christoffel's equation for sound", "values": {"longitudinal speed of sound": 6.12, "transverse speed of sound": 3.46, "Debye temperature": 462}}, {"method": "OFR2, from the elastic constants", "program": "VASP 6.6.1", "structure_from": "OFR2", "calculation": "Christoffel's equation for sound", "values": {"longitudinal speed of sound": 6.01, "transverse speed of sound": 3.34, "Debye temperature": 447}}, {"method": "revTPSS, from the elastic constants", "program": "VASP 6.6.1", "structure_from": "revTPSS", "calculation": "Christoffel's equation for sound", "values": {"longitudinal speed of sound": 6.1, "transverse speed of sound": 3.42, "Debye temperature": 457}}, {"method": "r²SCAN+D3, from the elastic constants", "program": "our DFT code", "structure_from": "r²SCAN+D3", "calculation": "Christoffel's equation for sound", "values": {"longitudinal speed of sound": 6.06, "transverse speed of sound": 3.37, "Debye temperature": 451}, "vCPU_hours": 0.11, "longest_run": "Our DFT code, r²SCAN+D3 relaxation in a fixed cell for the elastic constants (4 atoms, 19×19×19 k-mesh, 1 step): 12 s on 16 vCPUs (AMD EPYC)"}, {"method": "r²SCAN+D4, from the elastic constants", "program": "our DFT code", "structure_from": "r²SCAN+D4", "calculation": "Christoffel's equation for sound", "values": {"longitudinal speed of sound": 6.03, "transverse speed of sound": 3.35, "Debye temperature": 447}, "vCPU_hours": 0.17, "longest_run": "Our DFT code, r²SCAN+D4 relaxation in a fixed cell for the elastic constants (4 atoms, 19×19×19 k-mesh, 1 step): 22 s on 16 vCPUs (Intel Xeon)"}, {"method": "r²SCAN+rVV10, from the elastic constants", "program": "our DFT code", "structure_from": "r²SCAN+rVV10", "calculation": "Christoffel's equation for sound", "values": {"longitudinal speed of sound": 6.05, "transverse speed of sound": 3.37, "Debye temperature": 450}, "vCPU_hours": 0.16, "longest_run": "Our DFT code, r²SCAN+rVV10 relaxation in a fixed cell for the elastic constants (4 atoms, 19×19×19 k-mesh, 1 step): 22 s on 16 vCPUs (AMD EPYC)"}, {"method": "r²SCAN, from the elastic constants", "program": "our DFT code", "structure_from": "r²SCAN", "calculation": "Christoffel's equation for sound", "values": {"longitudinal speed of sound": 5.98, "transverse speed of sound": 3.32, "Debye temperature": 442}, "vCPU_hours": 0.13, "longest_run": "Our DFT code, r²SCAN relaxation in a fixed cell for the elastic constants (4 atoms, 19×19×19 k-mesh, 1 step): 15 s on 16 vCPUs (AMD EPYC)"}, {"method": "r²SCAN, from the elastic constants", "program": "VASP 6.6.1", "structure_from": "r²SCAN", "calculation": "Christoffel's equation for sound", "values": {"longitudinal speed of sound": 5.97, "transverse speed of sound": 3.31, "Debye temperature": 441}}, {"method": "SCAN, from the elastic constants", "program": "VASP 6.6.1", "structure_from": "SCAN", "calculation": "Christoffel's equation for sound", "values": {"longitudinal speed of sound": 6.09, "transverse speed of sound": 3.41, "Debye temperature": 455}}], "hybrid functionals": [{"method": "B3LYP, from the polycrystal's moduli", "program": "our DFT code", "structure_from": "B3LYP", "calculation": "small strains in a hybrid", "notes": ["Our DFT code strained the relaxed crystal in B3LYP. Its stresses are corrected for a coarse k-mesh by runs of r²SCAN."], "caution": "Some of these results are doubtful; see the notes after them.", "values": {"Debye temperature": 436}, "vCPU_hours": 1.1, "longest_run": "Our DFT code, B3LYP single point for the elastic constants (4 atoms, 686 k-points): 53 s on 16 vCPUs (AMD EPYC)", "notes_on_the_results": {"notes": ["With 686 k-points on the coarse mesh in place of 500, the bulk and shear moduli are 212 and 113 GPa, and single strains' stiffnesses move by up to 3%."]}}, {"method": "HSE06+D3, from the polycrystal's moduli", "program": "our DFT code", "structure_from": "HSE06+D3", "calculation": "small strains in HSE06", "notes": ["Our DFT code strained the relaxed crystal in HSE06+D3. Its stresses are corrected for a coarse k-mesh by runs of r²SCAN+rVV10."], "caution": "Some of these results are doubtful; see the notes after them.", "values": {"Debye temperature": 495}, "vCPU_hours": 1.3, "longest_run": "Our DFT code, HSE06+D3 single point for the elastic constants (4 atoms, 686 k-points): 98 s on 16 vCPUs (Intel Xeon)", "notes_on_the_results": {"notes": ["With 686 k-points on the coarse mesh in place of 500, the bulk and shear moduli are 267 and 152 GPa, and single strains' stiffnesses move by up to 1%."]}}, {"method": "HSE06, from the polycrystal's moduli", "program": "our DFT code", "structure_from": "HSE06", "calculation": "small strains in HSE06", "notes": ["Our DFT code strained the relaxed crystal in HSE06. Its stresses are corrected for a coarse k-mesh by runs of r²SCAN."], "caution": "Some of these results are doubtful; see the notes after them.", "values": {"Debye temperature": 467}, "vCPU_hours": 1.4, "longest_run": "Our DFT code, HSE06 single point for the elastic constants (4 atoms, 686 k-points): 1.9 min on 16 vCPUs (AMD EPYC)", "notes_on_the_results": {"notes": ["With 686 k-points on the coarse mesh in place of 500, the bulk and shear moduli are 239 and 134 GPa, and single strains' stiffnesses move by up to 1%."]}}, {"method": "HSEsol, from the polycrystal's moduli", "program": "our DFT code", "structure_from": "HSEsol", "calculation": "small strains in a hybrid", "notes": ["Our DFT code strained the relaxed crystal in HSEsol. Its stresses are corrected for a coarse k-mesh by runs of r²SCAN."], "caution": "Some of these results are doubtful; see the notes after them.", "values": {"Debye temperature": 482}, "vCPU_hours": 1.3, "longest_run": "Our DFT code, HSEsol single point for the elastic constants (4 atoms, 686 k-points): 75 s on 16 vCPUs (Intel Xeon)", "notes_on_the_results": {"notes": ["With 686 k-points on the coarse mesh in place of 500, the bulk and shear moduli are 257 and 143 GPa, and single strains' stiffnesses move by up to 1%."]}}, {"method": "PBE0, from the polycrystal's moduli", "program": "our DFT code", "structure_from": "PBE0", "calculation": "small strains in a hybrid", "notes": ["Our DFT code strained the relaxed crystal in PBE0. Its stresses are corrected for a coarse k-mesh by runs of r²SCAN."], "caution": "Some of these results are doubtful; see the notes after them.", "values": {"Debye temperature": 472}, "vCPU_hours": 2.8, "longest_run": "Our DFT code, PBE0 single point for the elastic constants (4 atoms, 686 k-points): 3.4 min on 16 vCPUs (Intel Xeon)", "notes_on_the_results": {"notes": ["With 686 k-points on the coarse mesh in place of 500, the bulk and shear moduli are 240 and 136 GPa, and single strains' stiffnesses move by up to 3%."]}}, {"method": "r²SCAN0, from the polycrystal's moduli", "program": "our DFT code", "structure_from": "r²SCAN0", "calculation": "small strains in a hybrid", "notes": ["Our DFT code strained the relaxed crystal in r²SCAN0. Its stresses are corrected for a coarse k-mesh by runs of r²SCAN."], "caution": "Some of these results are doubtful; see the notes after them.", "values": {"Debye temperature": 479}, "vCPU_hours": 2.1, "longest_run": "Our DFT code, r²SCAN0 relaxation in a fixed cell for the elastic constants (4 atoms, 500 k-points, 1 step): 3.1 min on 16 vCPUs (AMD EPYC)", "notes_on_the_results": {"notes": ["With 686 k-points on the coarse mesh in place of 500, the bulk and shear moduli are 251 and 140 GPa, and single strains' stiffnesses move by up to 3%."]}}, {"method": "r²SCANh, from the polycrystal's moduli", "program": "our DFT code", "structure_from": "r²SCANh", "calculation": "small strains in a hybrid", "notes": ["Our DFT code strained the relaxed crystal in r²SCANh. Its stresses are corrected for a coarse k-mesh by runs of r²SCAN."], "caution": "Some of these results are doubtful; see the notes after them.", "values": {"Debye temperature": 464}, "vCPU_hours": 1.4, "longest_run": "Our DFT code, r²SCANh relaxation in a fixed cell for the elastic constants (4 atoms, 500 k-points, 1 step): 87 s on 16 vCPUs (Intel Xeon)", "notes_on_the_results": {"notes": ["With 686 k-points on the coarse mesh in place of 500, the bulk and shear moduli are 239 and 131 GPa, and single strains' stiffnesses move by up to 2%."]}}]}, "notes_on_the_results": {"notes_on_several_methods": [{"methods": ["B3LYP, from the polycrystal's moduli", "HSE06+D3, from the polycrystal's moduli", "HSE06, from the polycrystal's moduli", "HSEsol, from the polycrystal's moduli", "PBE0, from the polycrystal's moduli", "r²SCAN0, from the polycrystal's moduli", "r²SCANh, from the polycrystal's moduli"], "note": "r²SCAN has next to no gap there, so that correction is rough."}]}}